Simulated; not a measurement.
{"formula": "LaRhCuGaSn", "space_group": "P4/nmm", "property": "orbital make-up of the electronic states", "method": {"name": "r²SCAN, with Löwdin's projections of the states", "program": "our DFT code", "known_error": "In our tests on 61 crystals, our DFT code and VASP agreed within 0.05 eV on a centre and 1 point on a share nine times in ten, but another choice of orbitals often changes a share by 10 to 60% of itself, and typically moves a centre by 0.1 eV, or by 0.3 for an early metal's d and 0.7 for a metal's p."}, "notes": ["Our DFT code projects the states on free atoms' orbitals, made orthogonal by Löwdin's method, and our own script averages over energy, so counts and shares are approximate.", "A shell's centre is the mean energy of the middle 80% of its filled states, over all its element's atoms, and its marks are the means around their 10% and 90% points. Its count includes its share of the bonds, so a formally empty shell has one too.", "Energies are from the Fermi level, and states are counted down to −12 eV, or −17 for La 5d, Ga 4s, Ga 4p, Sn 5s and Sn 5p. A shell may have gaps between its marks, so its centre is a mean and needn't be a level. Weight in a distant band can pull a mark far out, and the centre too.", "Densities of states are of both spins, and are converged to about 5%, except beside narrow peaks and in dips. Those at the Fermi level are averaged over about 0.1 eV, so beside a steep edge they take in its tail.", "The rest of the states lies in shells that aren't named, such as most elements' outer s, or in no orbital, as between the atoms. Most metals' empty p shells aren't projected on, so their neighbours' counts and shares take in part of that weight.", "The d shell of La is wide enough to take in part of the neighbours' states, so its weight in the filled states and at the Fermi level can be too high.", "The f shell of La is empty in the free atom, so its count is mixed in from other states, and its weight in the filled states and at the Fermi level depends much on the projection.", "These states are calculated without spin–orbit coupling, which would split Sn 5p."], "values": {"filled_shells": {"La 5d": {"electrons_per_atom": 2.1, "centre_eV": -2.35, "lower_mark_eV": -6.8, "upper_mark_eV": -0.3}, "La 4f": {"electrons_per_atom": 0.2, "centre_eV": -1.64, "lower_mark_eV": -4.5, "upper_mark_eV": -0.2}, "Rh 4d": {"electrons_per_atom": 8.5, "centre_eV": -2.44, "lower_mark_eV": -4.1, "upper_mark_eV": -1.0}, "Cu 3d": {"electrons_per_atom": 9.7, "centre_eV": -3.05, "lower_mark_eV": -3.7, "upper_mark_eV": -2.2}, "Ga 4s": {"electrons_per_atom": 1.2, "centre_eV": -6.75, "lower_mark_eV": -8.3, "upper_mark_eV": -3.2}, "Ga 4p": {"electrons_per_atom": 1.9, "centre_eV": -3.02, "lower_mark_eV": -6.1, "upper_mark_eV": -0.5}, "Sn 5s": {"electrons_per_atom": 1.4, "centre_eV": -7.62, "lower_mark_eV": -8.7, "upper_mark_eV": -3.5}, "Sn 5p": {"electrons_per_atom": 3.0, "centre_eV": -2.49, "lower_mark_eV": -4.5, "upper_mark_eV": -0.5}}, "states_at_the_fermi_level_per_eV_per_atom": 0.45, "mean_states_per_eV_per_atom_in_ranges_from_the_fermi_level": {"−1.5 to 0 eV": 0.6, "−0.3 to 0 eV": 0.54, "0 to 0.3 eV": 0.38, "0 to 1.5 eV": 0.43}, "shares_at_the_fermi_level_percent": {"La 5d": 26, "Rh 4d": 23, "Ga 4p": 17, "Sn 5p": 16, "Cu 3d": 4, "La 4f": 4, "Sn 5s": 2, "Ga 4s": 2, "the rest": 8}, "states_at_the_fermi_level_per_eV_per_atom_of_its_element": {"La 5d": 0.59, "La 4f": 0.085, "Rh 4d": 0.51, "Cu 3d": 0.089, "Ga 4s": 0.034, "Ga 4p": 0.38, "Sn 5s": 0.038, "Sn 5p": 0.35}}, "structure": {"origin_choice": 2, "cell": {"a": 4.545, "c": 9.86}, "sites": [["La", "2c", 0.25, 0.25, 0.2403], ["Rh", "2c", 0.25, 0.25, 0.5939], ["Cu", "2a", 0.75, 0.25, 0], ["Ga", "2b", 0.75, 0.25, 0.5], ["Sn", "2c", 0.25, 0.25, 0.86]], "relaxed_in": "r²SCAN", "starting_structure": "a calculated one from the Open Quantum Materials Database"}, "ground_state": {"method": "r²SCAN", "program": "our DFT code", "energy_above_hull_meV_per_atom": 15, "magnetic_order": "none"}, "notes_on_the_results": {"notes": ["Within 1.5 eV of the Fermi level the density of states, per eV and atom and averaged over about 0.1 eV, is highest (0.75) at −0.95 eV. Within 1.5 eV of the Fermi level it is lowest (0.27) at +0.35 eV."]}, "run_times": {"this_property": ["Our DFT code, r²SCAN single point with density of states (10 atoms, 256 k-points, 1,575-point k-mesh for the density of states): 23 s on 16 vCPUs (AMD EPYC)."]}}